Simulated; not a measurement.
{"reaction": "Pt(CO)3(SMe2) → Pt(CO)3 + Me2S", "what": "Loss of SMe2 from tricarbonyl(dimethyl sulfide)platinum as a neutral molecule, in the gas", "ligands": {"CO": "carbonyl", "SMe2": "dimethyl sulfide"}, "about": "Each species is calculated as one uncharged molecule in vacuum, in its lowest form found, whatever its form in a real solid, liquid or vapour. Molecules are chosen to fill series, and some have never been made.", "series": ["Loss of L from Pt(CO)3L as a neutral molecule, in the gas"], "method": {"program": "The DFT code, in Gaussian basis sets, with all electrons and scalar relativity (X2C).", "structures": "Shapes, conformers and spins were searched with the learned potential OrbMol-v2. The lowest few of each spin were then relaxed in PBE0-D3(BJ), which also gave the harmonic vibrations. That used x2c-TZVPPall on C and H, and the energies' basis on other atoms.", "energies": "Single points on those structures, each with a search for lower electronic states, in x2c-TZVPPall (quadruple zeta from K on) with added diffuse functions, and with no counterpoise correction. Open shells are unrestricted, and so is a singlet where that lowers it. Each species has the spin that is lowest in ωB97M-V, which is the main method. ωB97M(2) is a double hybrid.", "CCSD(T)": "On restricted Hartree–Fock orbitals, in x2c-TZVPPall, plus MP2's change on going to x2c-QZVPPall with added diffuse functions. Hf to Hg instead have cc-pwCVTZ-PP and cc-pwCVQZ-PP, with core potentials. The valence is correlated, with any shells just under it, and the rest is frozen. It isn't extrapolated to a complete basis.", "thermal_terms": "An ideal gas at 1 bar, of rigid rotors with PBE0-D3(BJ)'s unscaled harmonic vibrations. The entropy of modes under about 100 cm⁻¹ is damped by Grimme's formula. Only one conformer counts, so entropies and free energies of floppy molecules are rough. All the methods share these terms, and the spin–orbit shift.", "charges_and_bond_orders": "Intrinsic charges and spin populations come from the DFT code's own form of intrinsic atomic orbitals, and bond orders are Wiberg–Mayer indices in similar orbitals.", "spin_orbit_coupling": "Its shift is that of self-consistent two-component PBE0, in a triple-zeta basis with spin–orbit core potentials on heavy atoms. A light degenerate radical has its first-order lowering instead, and a free F, Cl or Br atom has its hydride's shift plus that lowering (an atom's from the DFT code's built-in PBE atom)."}, "check_against_measurements": "This reaction counts as unchecked, as the check had too few cases like it. On 25 measured binding enthalpies of neutral ligands (mostly CO on transition metals, and amines and ethers on group 13), ωB97M-V is off by a mean of 13 kJ/mol (12%), and misses the marks that were set beforehand.", "check_of_the_search": "Of 139 random reactions that were searched again, with 2.5 times the effort and other random starts, 0 of 263 species and 2 of 32 saddles came out over 4 kJ/mol lower. The largest fall in a barrier was 41 kJ/mol (13%). The reaction enthalpies moved by a mean of 0.1 kJ/mol (0.04%). That leaves out 1 whose repeat hadn't ended.", "products_less_reactants": {"enthalpy_at_298_K_kJ_per_mol": {"ωB97M-V": 36.3, "PBE0-D3(BJ)": 45.1, "r²SCAN-D4": 49.1, "ωB97M(2)": 48.3, "CCSD(T)": 38.4}, "agreement": "The 5 values agree on its sign. They span 13 kJ/mol, or 35% of ωB97M-V's.", "its_parts_kJ_per_mol": {"ωB97M-V electronic energy": 41.4, "spin–orbit shift": 0.9, "PBE0-D3(BJ) zero-point energy": -4.9, "heating to 298 K": -1.1}, "PBE0-D3(BJ)_entropy_at_298_K_J_per_mol_K": 146, "ωB97M-V_Gibbs_energy_at_1_bar_kJ_per_mol": {"298 K": -7, "500 K": -39, "700 K": -71}, "D3(BJ)_dispersion's_part_of_PBE0's_value_kJ_per_mol": 18.9}, "the_broken_bond_in_PBE0-D3(BJ)": {"ligand": "SMe2", "distances_Å": {"Pt–S": 2.541}, "bond_order": 0.17, "relaxed_force_constant_N_per_m": 46, "ligand's_intrinsic_charge_e": 0.14, "ligand's_Bader_charge_e": 0.19, "electronic_energy_to_part_the_unrelaxed_fragments_kJ_per_mol": 84, "their_relaxation_afterwards_kJ_per_mol": {"the rest": -34, "the ligand": 0}}, "ceilings_on_the_rate": {"method": "A rough ceiling, as no path was searched: the equilibrium constant, times the rate at which the two products would rejoin if every collision of hard spheres 5 Å across did so, and at most kT/h. A barrier to rejoining, a change of spin or the need to line up makes the real rate lower, perhaps by powers of ten. It's the forward rate alone, in the high-pressure limit, so a small molecule at a reactor's pressure can be far slower, and a surface far faster. The rates aren't checked against measurements, and an error of 10 kJ/mol changes one 8-fold at 300 °C. The methods share their entropies, whose error can be tenfold too, and isn't in the spread.", "200 °C": {"log10_of_the_rate_per_s": {"ωB97M-V": 13.0, "PBE0-D3(BJ)": 12.6, "r²SCAN-D4": 12.2, "ωB97M(2)": 12.3, "CCSD(T)": 13.0}, "spread_across_methods_in_powers_of_ten": 0.8, "at the cap that kT/h sets": ["ωB97M-V", "CCSD(T)"]}, "300 °C": "In every method it's at the cap that kT/h sets, 10^13.1 per s, so the energies don't limit it.", "400 °C": "In every method it's at the cap that kT/h sets, 10^13.1 per s, so the energies don't limit it."}, "species": [{"species": "Pt(CO)3(SMe2)", "name": "tricarbonyl(dimethyl sulfide)platinum", "formula": "C5H6O3PtS", "spin": "singlet", "starts_relaxed": {"by the learned potential": 24, "by DFT, until clearly higher": 3}, "in_PBE0-D3(BJ)": {"bonds_to_the_centre": [{"ligand": "CO", "count": 2, "distances_Å": {"Pt–C": 1.915}, "bond_order": 0.8, "relaxed_force_constant_N_per_m": 256, "ligand's_intrinsic_charge_e": -0.27}, {"ligand": "CO", "count": 1, "distances_Å": {"Pt–C": 1.925}, "bond_order": 0.77, "relaxed_force_constant_N_per_m": 243, "ligand's_intrinsic_charge_e": -0.26}, {"ligand": "SMe2", "count": 1, "distances_Å": {"Pt–S": 2.541}, "bond_order": 0.17, "relaxed_force_constant_N_per_m": 46, "ligand's_intrinsic_charge_e": 0.14}], "angles_degrees": {"C–Pt–C": [115], "C–Pt–S": [102, 103]}, "centre's_charge_e": {"intrinsic": 0.66, "Bader": 0.25}, "dipole_moment_D": 4.67, "highest_filled_level_eV": -6.49, "orbital_gap_eV": 5.17, "zero_point_energy_kJ_per_mol": 265.0, "entropy_at_298_K_J_per_mol_K": 506, "strongest_harmonic_infrared_bands_[cm⁻¹,km/mol]": [[329, 48], [407, 80], [2100, 2380], [2153, 308], [3057, 33]], "atoms_Å": "Pt 0.000 0.000 0.000; C 0.113 -1.088 -1.572; O 0.145 -1.712 -2.526; C 0.326 1.868 -0.267; O 0.484 2.982 -0.453; C -1.479 -0.409 1.163; O -2.397 -0.626 1.800; C 2.962 -1.825 0.310; S 1.997 -0.753 1.379; C 3.107 0.658 1.455; H 3.153 -1.339 -0.646; H 2.372 -2.725 0.144; H 3.899 -2.091 0.799; H 4.042 0.369 1.935; H 3.294 1.050 0.456; H 2.612 1.421 2.054"}}, {"species": "Pt(CO)3", "name": "tricarbonylplatinum", "formula": "C3O3Pt", "spin": "singlet", "starts_relaxed": {"by the learned potential": 16, "by DFT, until clearly higher": 4}, "in_PBE0-D3(BJ)": {"bonds_to_the_centre": [{"ligand": "CO", "count": 3, "distances_Å": {"Pt–C": 1.922}, "bond_order": 0.76, "relaxed_force_constant_N_per_m": 251, "ligand's_intrinsic_charge_e": -0.17}], "angles_degrees": {"C–Pt–C": [120]}, "centre's_charge_e": {"intrinsic": 0.5, "Bader": 0.29}, "dipole_moment_D": 0.0, "highest_filled_level_eV": -7.8, "orbital_gap_eV": 4.86, "zero_point_energy_kJ_per_mol": 61.3, "entropy_at_298_K_J_per_mol_K": 369, "strongest_harmonic_infrared_bands_[cm⁻¹,km/mol]": [[377, 198], [469, 6], [523, 27], [2130, 2615]], "atoms_Å": "Pt 0.000 0.000 0.000; C 0.882 -1.120 -1.288; O 1.405 -1.782 -2.048; C 0.048 1.911 -0.196; O 0.077 3.040 -0.310; C -0.927 -0.791 1.485; O -1.476 -1.261 2.361"}}, {"species": "Me2S", "name": "dimethyl sulfide", "formula": "C2H6S", "smiles": "CSC", "spin": "singlet"}], "run_times": ["search over shapes, conformers and spins, with the learned potential OrbMol-v2, 3 runs (7 to 16 atoms): 14 to 75 s each on 4 vCPUs (AMD EPYC).", "PBE0-D3(BJ) relaxations and vibrations, in the DFT code (16 atoms): 883 s on 8 vCPUs (AMD EPYC).", "single points in four functionals, with PBE0's charges and bond orders, in the DFT code (16 atoms): 167 s on 8 vCPUs (AMD EPYC).", "PBE0-D3(BJ) relaxations and vibrations, in the DFT code, 2 runs (7 to 9 atoms): 12 to 726 s each on 4 vCPUs (AMD EPYC).", "single points in four functionals, with PBE0's charges and bond orders, in the DFT code, 2 runs (7 to 9 atoms): 29 to 111 s each on 4 vCPUs (AMD EPYC).", "PBE0 single points without and with spin–orbit coupling, in the DFT code (16 atoms): 25 s on 8 vCPUs (AMD EPYC).", "CCSD(T) in a triple-zeta basis, and MP2 in a quadruple-zeta one, in the DFT code (16 atoms): 699 s on 32 vCPUs (Intel Xeon).", "PBE0 single points without and with spin–orbit coupling, in the DFT code, 2 runs (7 to 9 atoms): 4 to 13 s each on 4 vCPUs (AMD EPYC).", "CCSD(T) in a triple-zeta basis, and MP2 in a quadruple-zeta one, in the DFT code (7 atoms): 72 s on 16 vCPUs (AMD EPYC).", "CCSD(T) in a triple-zeta basis, and MP2 in a quadruple-zeta one, in the DFT code (9 atoms): 10 s on 8 vCPUs (AMD EPYC).", "PBE0-D3(BJ) single points of the two unrelaxed fragments, in the DFT code (7 atoms): 11 s on 8 vCPUs (AMD EPYC)."]}